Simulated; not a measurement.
{"formula": "Hf2Ga3", "space_group": "P4/m", "property": "orbital make-up of the electronic states", "method": {"name": "r²SCAN, with Löwdin's projections of the states", "program": "our DFT code", "known_error": "In our tests on 61 crystals, our DFT code and VASP agreed within 0.05 eV on a centre and 1 point on a share nine times in ten, but another choice of orbitals often changes a share by 10 to 60% of itself, and typically moves a centre by 0.1 eV, or by 0.3 for an early metal's d and 0.7 for a metal's p."}, "notes": ["Our DFT code projects the states on free atoms' orbitals, made orthogonal by Löwdin's method, and our own script averages over energy, so counts and shares are approximate.", "A shell's centre is the mean energy of the middle 80% of its filled states, over all its element's atoms, and its marks are the means around their 10% and 90% points. Its count includes its share of the bonds, so a formally empty shell has one too.", "Energies are from the Fermi level, and states are counted down to −17 eV. A shell may have gaps between its marks, so its centre is a mean and needn't be a level. Weight in a distant band can pull a mark far out, and the centre too.", "Densities of states are of both spins, and are converged to about 5%, except beside narrow peaks and in dips. Those at the Fermi level are averaged over about 0.1 eV, so beside a steep edge they take in its tail.", "The rest of the states lies in shells that aren't named, such as most elements' outer s, or in no orbital, as between the atoms. Most metals' empty p shells aren't projected on, so their neighbours' counts and shares take in part of that weight.", "These states are calculated without spin–orbit coupling, which would split Hf 5d."], "values": {"filled_shells": {"Hf 5d": {"electrons_per_atom": 3.2, "centre_eV": -2.24, "lower_mark_eV": -6.3, "upper_mark_eV": -0.4}, "Ga 4s": {"electrons_per_atom": 1.0, "centre_eV": -6.66, "lower_mark_eV": -9.6, "upper_mark_eV": -2.7}, "Ga 4p": {"electrons_per_atom": 2.1, "centre_eV": -3.35, "lower_mark_eV": -7.9, "upper_mark_eV": -0.9}}, "states_at_the_fermi_level_per_eV_per_atom": 0.45, "mean_states_per_eV_per_atom_in_ranges_from_the_fermi_level": {"−1.5 to 0 eV": 0.53, "−0.3 to 0 eV": 0.45, "0 to 0.3 eV": 0.35, "0 to 1.5 eV": 0.36}, "shares_at_the_fermi_level_percent": {"Hf 5d": 65, "Ga 4p": 25, "Ga 4s": 5, "the rest": 5}, "states_at_the_fermi_level_per_eV_per_atom_of_its_element": {"Hf 5d": 0.74, "Ga 4s": 0.039, "Ga 4p": 0.19}}, "structure": {"cell": {"a": 6.551, "c": 4.119}, "sites": [["Hf", "4j", 0.1946, 0.367, 0], ["Ga", "1a", 0, 0, 0], ["Ga", "1d", 0.5, 0.5, 0.5], ["Ga", "4k", 0.1034, 0.6795, 0.5]], "relaxed_in": "r²SCAN", "starting_structure": "a calculated one from the Alexandria database"}, "ground_state": {"method": "r²SCAN", "program": "our DFT code", "energy_above_hull_meV_per_atom": 67, "magnetic_order": "none"}, "notes_on_the_results": {"notes": ["Within 1.5 eV of the Fermi level the density of states, per eV and atom and averaged over about 0.1 eV, is highest (0.62) at −0.95 eV. Within 1.5 eV of the Fermi level it is lowest (0.26) at +0.35 eV.", "The remaining notes are on the crystal's structure and ground state.", "The crystal lies 67 meV per atom above another structure of this formula, a measured one (COD 1522706) in space group Fdd2."]}, "run_times": {"this_property": ["Our DFT code, r²SCAN single point with density of states (10 atoms, 324 k-points, 1,600-point k-mesh for the density of states): 40 s on 16 vCPUs (Intel Xeon)."]}}